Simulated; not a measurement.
{"formula": "Zn2TiO4", "space_group": "C2/m", "property": "Bader charges", "method": {"name": "r²SCAN, with Bader's analysis of the density", "program": "our DFT code", "known_error": "In our tests on over 100 crystals, our DFT code's and VASP's mean charges of an element differed by 0.01 e in the median, and by about 0.3 e at most, in perchlorates, where our DFT code's match a calculation with all the electrons."}, "notes": ["A Bader charge is not an oxidation state: in a salt it's usually smaller, and in an alloy it also counts how the atoms share the space.", "Our own script averages the atoms' charges, and gives any maximum of the density on a bond between two like atoms of a non-metal or metalloid to those atoms.", "The remaining notes are on the crystal's structure and ground state.", "The gap in r²SCAN is typically 20 to 30% too narrow, by our tests."], "caution": "The crystal's structure or ground state is in some doubt; see the notes after the results.", "structure": {"cell": {"a": 10.548, "b": 3.067, "c": 5.178, "beta": 109.96}, "sites": [["Zn", "4i", 0.3303, 0, 0.3796], ["Ti", "2a", 0, 0, 0], ["O", "4i", 0.1348, 0, 0.3698], ["O", "4i", 0.4053, 0, 0.0986]], "relaxed_in": "r²SCAN", "starting_structure": "a calculated one from the Alexandria database"}, "values": {"mean_charges_e": {"Zn": 1.32, "Ti": 2.37, "O": -1.25}, "mean_basin_volumes_Å3": {"Zn": 10.4, "Ti": 7.0, "O": 12.7}}, "ground_state": {"method": "r²SCAN", "program": "our DFT code", "energy_above_hull_meV_per_atom": 72, "magnetic_order": "none"}, "notes_on_the_results": {"notes": ["The remaining notes are on the crystal's structure and ground state.", "Another structure of this formula, a measured one (COD 1544334) in space group P4_322, lies 60 meV per atom below the crystal."]}, "run_times": {"this_property": ["Our DFT code, r²SCAN single point with Bader charges (7 atoms, 525 k-points): 12 s on 4 vCPUs (AMD EPYC)."]}}